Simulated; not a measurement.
{"formula": "RbKSiTe2S", "space_group": "C2/m", "property": "Bader charges", "method": {"name": "r²SCAN+rVV10, with Bader's analysis of the density", "program": "our DFT code", "known_error": "In our tests on over 100 crystals, our DFT code's and VASP's mean charges of an element differed by 0.01 e in the median, and by about 0.3 e at most, in perchlorates, where our DFT code's match a calculation with all the electrons."}, "notes": ["Sites are numbered by element in the order of the structure's list, and are given only where an element's atoms differ by 0.05 e or more.", "A Bader charge is not an oxidation state: in a salt it's usually smaller, and in an alloy it also counts how the atoms share the space.", "Our own script averages the atoms' charges, and gives any maximum of the density on a bond between two like atoms of a non-metal or metalloid to those atoms.", "The values leave out spin–orbit coupling.", "The remaining notes are on the crystal's structure and ground state.", "The gap in r²SCAN+rVV10 is typically 20 to 30% too narrow, by our tests."], "values": {"mean_charges_e": {"Rb": 0.8, "K": 0.82, "Si": 1.7, "Te": -0.95, "S": -1.43}, "charges_of_unlike_sites_e": {"Te1": -0.92, "Te2": -0.97}, "mean_basin_volumes_Å3": {"Rb": 30.7, "K": 23.2, "Si": 11.7, "Te": 54.9, "S": 37.0}}, "structure": {"cell": {"a": 14.475, "b": 7.124, "c": 10.524, "beta": 128.48}, "sites": [["Rb", "4i", 0.222, 0, 0.8336], ["K", "4i", 0.414, 0, 0.6447], ["Si", "4i", 0.1086, 0, 0.1713], ["Te", "4i", 0.1017, 0, 0.3984], ["Te", "4i", 0.3059, 0, 0.2435], ["S", "4g", 0, 0.2292, 0]], "relaxed_in": "r²SCAN+rVV10", "starting_structure": "a calculated one from the Open Quantum Materials Database"}, "ground_state": {"method": "r²SCAN+rVV10", "program": "our DFT code", "energy_above_hull_meV_per_atom": 17, "magnetic_order": "none"}, "run_times": {"this_property": ["Our DFT code, r²SCAN+rVV10 single point with Bader charges (12 atoms, 108 k-points): 15 s on 16 vCPUs (Intel Xeon)."]}}